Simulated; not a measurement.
{"formula": "Rb2HfBr4F2", "space_group": "C2/m", "property": "electric field gradients and quadrupole couplings", "method": {"name": "r²SCAN+rVV10", "program": "dft", "known_error": "In our tests on 74 crystals, 83 quadrupole couplings of various elements lay typically 10% from the measured ones, and within 25% four times in five, though small ones can be far off."}, "notes": ["The gradients are for atoms at rest. Vzz is the tensor's principal value of largest size. A coupling is the size of eQVzz/h, for the isotope's tabulated quadrupole moment Q (Stone, IAEA, INDC(NDS)-0833, 2021).", "Spin–orbit coupling is left out, which can move the gradients at and beside Hf. In our tests it moved some heavy elements' by next to nothing, and Bi's in Bi₂Se₃ by over half.", "The remaining notes are on the crystal's structure and ground state.", "The gap of a halide in r²SCAN+rVV10 is typically 25 to 35% too narrow, by our tests."], "values": {"sites": {"Rb": {"Vzz_1e21_V_per_m2": 2.56, "asymmetry": 0.75, "isotope": "87Rb", "quadrupole_coupling_size_MHz": 8.26, "highest_NQR_line_MHz": 4.5}, "Hf": {"Vzz_1e21_V_per_m2": -47.8, "asymmetry": 0.03, "isotope": "177Hf", "quadrupole_coupling_size_MHz": 3899, "highest_NQR_line_MHz": 835}, "Br": {"Vzz_1e21_V_per_m2": 15.9, "asymmetry": 0.48, "Vzz_axis": "towards a neighbouring Hf", "isotope": "79Br", "quadrupole_coupling_size_MHz": 118, "highest_NQR_line_MHz": 61.4}, "F": {"Vzz_1e21_V_per_m2": 2.12, "asymmetry": 0.51}}}, "structure": {"cell": {"a": 11.703, "b": 7.529, "c": 5.843, "beta": 102.88}, "sites": [["Rb", "4i", 0.3283, 0, 0.6674], ["Hf", "2a", 0, 0, 0], ["Br", "8j", 0.0999, 0.2502, 0.799], ["F", "4i", 0.1366, 0, 0.267]], "relaxed_in": "r²SCAN+rVV10", "starting_structure": "a calculated one from the Alexandria database"}, "ground_state": {"method": "r²SCAN+rVV10", "program": "dft", "energy_above_hull_meV_per_atom": 52, "magnetic_order": "none"}, "notes_on_the_results": {"notes": ["By Löwdin's projections, Br's p orbital along the axis of Vzz holds 1.74 electrons, and the two across it 1.89 each on average. These counts move charge from anions to cations, so they compare only between sites with like neighbours, and to about 0.03 electron. In our tests an imbalance of under 0.2 electron followed the gradient poorly."]}, "run_times": {"this_property": ["r²SCAN+rVV10 single point with electric field gradients (9 atoms, 180 k-points): 9 s on 16 vCPUs (Intel Xeon).", "r²SCAN+rVV10 single point (9 atoms, 180 k-points): 11 s on 16 vCPUs (Intel Xeon).", "Together these used 5.3 vCPU-minutes."]}}